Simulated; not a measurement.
{"material": "amorphous SiO₂/largely crystalline HfO₂ with an oxide layer of 50% Pa and 50% Ti, at 3.6×10¹⁴ cations/cm²", "family": "thinner and thicker dipole layers between amorphous silica and largely crystalline hafnia", "design": {"dopant": "Pa", "codopant": "Ti", "share": 50, "cations": 4}, "added_cations_1e14_per_cm2": {"Pa": 1.81, "Ti": 1.81}, "method": "Learned potentials made this structure. NEP89 quenched the two films, and PET-MAD relaxed them, and then, with every mass set to 25 u, melted the middle of the stack at 5000 K, held it at 3200 K for 4.5 ps, cooled it to 1400 K in 9 ps and then to 100 K, and relaxed it. r²SCAN at 500 eV (PAW, Γ point, dipole correction) then relaxed it for up to 12 steps, towards 0.12 eV/Å. Atoms tagged 0 stayed where the potentials put them, and those tagged 2 moved as one body. The undoped stacks' and crystalline oxides' values were calculated beforehand in the DFT code, with the same PAW files. A threshold shift is the vacuum step of a blank, which is the same stack with a layer of HfO₂, less this stack's. The blank's layer has as many cations as this one. What HSE06 adds to the blank is taken from a blank with eight. No cell was tested for whether bonds still join the silica to the hafnia.", "check_against_measurements": "At this dose the method failed its check. With La, Al and Y, mean shifts from the blank were 0.165 V off, where predicting no shift gives 0.166, though the three came out in the measured order. From the stack with no layer, which wasn't the check's zero, they were 0.05 V off. The measured values were interpolated or scaled from other doses, and the other elements and quantities are unchecked at this one. No measured shift was compared for Pa. Measured with Ti alone, in other stacks: about +0.25 V for 1 nm of its oxide (Maeng et al., Applied Physics Letters 96, 082905, 2010).", "limits": "There is no silicon channel, gate metal or fixed charge, and the layer was put at the interface by hand. The potentials have no explicit long-range electrostatics. PET-MAD's energies favour large dipoles more than r²SCAN's do, so it probably exaggerates differences between layers. The slab's free faces can set its gap. The melt's height is fixed by an assumed volume for each oxide, which the added thickness mostly repeats.", "note": "This is one small glass. Its step scatters from glass to glass by 0.6 to 1.2 V, depending on the layer, so only the mean of many is a prediction. A state's shares are as the DFT code divides it among the atoms, and another division would give other shares.", "zero_of_the_shifts": "The blank only adds HfO₂ to HfO₂, which should shift nothing, yet its vacuum step lies 0.21 ± 0.05 V from that of the stack with no layer, for an unknown cause. So the zero of these shifts is unsure by about that much, and those from the blank were mostly more negative than the measured ones. This layer's mean shift is negative from the blank and positive from the stack with no layer, so the calculation doesn't show which way it moves a threshold.", "threshold_shift_of_all_cells_V": {"mean": -0.113, "standard_error": 0.058, "cells": 128, "mean_from_the_stack_with_no_layer": 0.1}, "r2SCAN": {"vacuum_step_hafnia_less_silica_eV": -1.454, "slab_gap_eV": 2.8, "highest_filled_state_shares": {"Si": 0.0, "O": 0.94, "Hf": 0.05, "Ti": 0.0, "Pa": 0.01}, "lowest_empty_state_shares": {"Si": 0.0, "O": 0.11, "Hf": 0.01, "Ti": 0.02, "Pa": 0.86}, "threshold_shift_V": -0.504, "largest_force_left_eV_per_angstrom": 0.075, "dopants": {"Pa": {"effective_coordination_number": 5.6, "oxygen_bond_angstrom": 2.204, "share_of_its_oxygens_on_Si": 0.2, "share_of_its_oxygens_on_Hf": 0.6}, "Ti": {"effective_coordination_number": 4.54, "oxygen_bond_angstrom": 1.883, "share_of_its_oxygens_on_Si": 0.67, "share_of_its_oxygens_on_Hf": 0.22}}, "Si_O_Si_bridges": 41, "oxygens_on_one_Si": 14, "O_O_bonds": 0}, "structure_from_the_learned_potentials": {"cell_angstrom": [10.5, 10.5, 28.0], "elements": "Si Si Si O Si O Si O O O O Si Si Si Si O O Si O Si Si O O Si O Si O O Si O O Si O Si O Si Si O Si Si Si O O O O O O O O Si O O O O Si O O O O O O O O O O O O O O O O O O Hf Hf O O O O O O O O O Hf O O O O O O O O Hf O O O Hf O Hf O O Hf O Hf Hf Hf O O O Hf O O Hf Hf O O Hf O O Hf Hf O O O Hf Hf O O Hf Hf O Hf O O O O Hf Hf O O Hf O O Ti O O Pa O Ti O O O O Pa O O", "tags": "1011110001110111010111011010011010000100011100000101010010010000010101112111121121112221222121112212112211222222221122221121211112112121121212211111111111111", "positions_angstrom": [[2.854, 6.161, 11.683], [4.583, 10.281, 6.207], [5.522, 5.941, 11.075], [1.934, 9.331, 10.718], [9.703, 6.632, 15.266], [6.518, 2.165, 11.062], [7.96, 3.932, 8.593], [3.571, 0.845, 5.449], [2.392, 4.998, 7.711], [7.753, 3.672, 13.94], [5.78, 6.844, 9.756], [8.296, 6.314, 11.617], [2.43, 1.911, 5.966], [6.32, 3.628, 14.71], [5.094, 2.858, 10.586], [3.204, 0.795, 10.051], [4.439, 0.126, 7.81], [3.556, 3.392, 13.105], [9.932, 1.533, 7.465], [8.144, 2.3, 10.87], [0.89, 8.46, 11.553], [4.38, 6.633, 11.993], [4.771, 2.489, 8.988], [2.461, 0.222, 11.379], [5.103, 4.468, 10.575], [3.667, 1.329, 8.612], [2.805, 6.272, 10.036], [2.744, 3.464, 5.538], [8.448, 7.494, 6.764], [8.229, 7.862, 12.073], [1.199, 1.205, 11.742], [3.612, 7.319, 6.494], [2.739, 4.716, 12.47], [7.721, 10.218, 6.026], [0.664, 5.128, 5.845], [2.115, 6.365, 8.543], [6.062, 6.389, 8.233], [9.133, 2.396, 12.147], [2.249, 4.91, 6.086], [8.604, 1.15, 8.319], [9.87, 1.815, 5.862], [4.577, 0.15, 16.974], [10.314, 8.009, 10.488], [8.557, 6.275, 10.002], [9.361, 3.34, 5.524], [0.924, 1.578, 5.397], [7.606, 2.42, 8.134], [9.434, 7.773, 8.042], [8.337, 8.736, 5.724], [9.838, 7.005, 9.359], [4.711, 6.505, 7.372], [3.997, 2.513, 11.769], [7.852, 10.403, 7.638], [0.09, 9.351, 12.648], [9.651, 4.77, 6.268], [9.295, 4.494, 7.84], [0.58, 6.111, 8.953], [6.132, 10.405, 5.68], [3.072, 6.178, 5.438], [9.443, 5.387, 12.304], [4.128, 8.732, 5.908], [7.008, 7.414, 7.458], [8.808, 6.131, 5.934], [6.715, 4.896, 8.222], [2.352, 7.602, 7.504], [0.906, 0.427, 14.456], [8.712, 0.802, 5.282], [3.057, 10.217, 12.825], [2.51, 1.845, 7.593], [8.752, 1.07, 9.94], [6.845, 5.713, 11.948], [8.319, 3.745, 10.151], [8.7, 1.753, 22.644], [3.087, 7.117, 18.486], [8.778, 0.17, 18.489], [2.206, 1.802, 18.099], [4.543, 1.712, 19.119], [8.67, 3.504, 20.69], [8.744, 0.264, 13.715], [6.441, 4.841, 15.718], [1.015, 8.739, 22.718], [6.952, 7.414, 17.595], [7.533, 5.038, 18.483], [4.61, 5.284, 19.075], [4.824, 5.241, 21.174], [8.703, 8.746, 22.654], [8.667, 10.493, 20.698], [2.105, 5.218, 18.844], [5.944, 3.495, 20.878], [3.454, 1.746, 22.656], [8.673, 7.004, 20.689], [4.869, 3.516, 17.278], [0.7, 6.998, 20.889], [3.282, 3.547, 18.549], [7.03, 10.35, 17.398], [9.991, 5.299, 19.04], [3.456, 8.737, 22.644], [7.414, 6.995, 22.27], [9.475, 0.557, 16.618], [10.08, 5.25, 21.175], [8.283, 6.884, 14.598], [2.243, 3.883, 16.648], [7.408, 3.499, 22.27], [3.421, 6.975, 20.696], [8.606, 6.917, 18.566], [3.104, 10.4, 18.468], [10.08, 8.744, 21.187], [3.414, 10.498, 20.699], [3.415, 3.486, 20.69], [3.454, 5.232, 22.65], [10.08, 1.747, 21.182], [1.013, 1.748, 22.713], [1.01, 5.247, 22.708], [7.411, 10.497, 22.278], [5.56, 8.79, 16.787], [2.054, 8.796, 18.818], [0.692, 3.497, 20.892], [2.165, 10.493, 22.288], [6.264, 8.742, 22.702], [0.693, 10.494, 20.904], [8.921, 3.482, 18.584], [5.85, 5.5, 17.459], [6.259, 5.246, 22.7], [2.122, 10.327, 16.479], [8.7, 5.254, 22.641], [0.839, 5.263, 17.284], [5.721, 1.705, 17.515], [4.121, 8.761, 15.192], [10.499, 7.99, 14.798], [2.163, 6.989, 22.281], [8.766, 8.659, 13.738], [10.18, 3.451, 17.034], [4.823, 1.746, 21.18], [9.397, 8.785, 18.922], [6.261, 1.752, 22.703], [9.921, 1.713, 19.125], [9.659, 6.558, 16.89], [4.832, 8.741, 21.178], [7.863, 0.565, 15.475], [5.939, 10.496, 20.894], [7.508, 2.086, 18.314], [2.164, 3.493, 22.279], [5.946, 6.991, 20.879], [4.546, 6.978, 16.999], [10.389, 1.071, 12.979], [1.878, 6.877, 16.85], [1.739, 7.223, 12.287], [1.358, 2.056, 15.956], [5.02, 3.762, 13.773], [9.432, 4.06, 13.559], [4.628, 8.819, 18.803], [10.482, 2.616, 14.171], [2.72, 2.596, 14.235], [7.144, 9.273, 15.095], [2.28, 9.236, 14.664], [6.449, 2.107, 15.477], [10.341, 5.183, 14.887]]}, "structure_after_r2SCAN": {"cell_angstrom": [10.5, 10.5, 28.0], "elements": "Si Si Si O Si O Si O O O O Si Si Si Si O O Si O Si Si O O Si O Si O O Si O O Si O Si O Si Si O Si Si Si O O O O O O O O Si O O O O Si O O O O O O O O O O O O O O O O O O Hf Hf O O O O O O O O O Hf O O O O O O O O Hf O O O Hf O Hf O O Hf O Hf Hf Hf O O O Hf O O Hf Hf O O Hf O O Hf Hf O O O Hf Hf O O Hf Hf O Hf O O O O Hf Hf O O Hf O O Ti O O Pa O Ti O O O O Pa O O", "tags": "1011110001110111010111011010011010000100011100000101010010010000010101112111121121112221222121112212112211222222221122221121211112112121121212211111111111111", "positions_angstrom": [[2.848, 6.258, 11.669], [4.583, 10.281, 6.207], [5.524, 5.984, 11.071], [1.886, 9.419, 10.64], [9.707, 6.938, 15.129], [6.538, 2.197, 11.075], [7.96, 3.932, 8.593], [3.571, 0.845, 5.449], [2.392, 4.998, 7.711], [7.847, 3.963, 13.862], [5.766, 6.871, 9.743], [8.259, 6.501, 11.562], [2.43, 1.911, 5.966], [6.391, 3.976, 14.603], [5.113, 2.886, 10.578], [3.274, 0.812, 10.072], [4.439, 0.126, 7.81], [3.611, 3.535, 13.071], [9.932, 1.533, 7.465], [8.16, 2.356, 10.864], [0.879, 8.547, 11.518], [4.382, 6.692, 11.978], [4.771, 2.489, 8.988], [2.453, 0.269, 11.349], [5.143, 4.498, 10.578], [3.667, 1.329, 8.612], [2.804, 6.323, 10.028], [2.744, 3.464, 5.538], [8.448, 7.494, 6.764], [8.14, 8.068, 11.952], [1.253, 1.346, 11.666], [3.612, 7.319, 6.494], [2.724, 4.806, 12.439], [7.721, 10.218, 6.026], [0.664, 5.128, 5.845], [2.115, 6.365, 8.543], [6.062, 6.389, 8.233], [9.186, 2.546, 12.104], [2.249, 4.91, 6.086], [8.604, 1.15, 8.319], [9.87, 1.815, 5.862], [4.702, 0.586, 16.916], [10.327, 7.976, 10.495], [8.508, 6.34, 9.958], [9.361, 3.34, 5.524], [0.924, 1.578, 5.397], [7.606, 2.42, 8.134], [9.434, 7.773, 8.042], [8.337, 8.736, 5.724], [9.842, 6.997, 9.346], [4.711, 6.505, 7.372], [4.024, 2.58, 11.788], [7.852, 10.403, 7.638], [0.044, 9.522, 12.518], [9.651, 4.77, 6.268], [9.295, 4.494, 7.84], [0.578, 6.093, 8.949], [6.132, 10.405, 5.68], [3.072, 6.178, 5.438], [9.478, 5.643, 12.231], [4.128, 8.732, 5.908], [7.008, 7.414, 7.458], [8.808, 6.131, 5.934], [6.715, 4.896, 8.222], [2.352, 7.602, 7.504], [0.943, 0.645, 14.392], [8.712, 0.802, 5.282], [2.99, 10.246, 12.803], [2.51, 1.845, 7.593], [8.762, 1.108, 9.948], [6.852, 5.834, 11.956], [8.308, 3.796, 10.147], [8.806, 2.238, 22.514], [3.212, 7.582, 18.373], [8.882, 0.647, 18.382], [2.275, 2.255, 18.049], [4.627, 2.189, 19.0], [8.776, 3.989, 20.56], [8.789, 0.517, 13.626], [6.469, 5.244, 15.548], [1.122, 9.224, 22.587], [7.061, 7.861, 17.47], [7.641, 5.484, 18.324], [4.719, 5.751, 18.938], [4.931, 5.727, 21.044], [8.81, 9.231, 22.523], [8.774, 10.978, 20.568], [2.217, 5.705, 18.696], [6.051, 3.98, 20.747], [3.561, 2.231, 22.526], [8.779, 7.489, 20.558], [4.988, 3.955, 17.177], [0.806, 7.483, 20.758], [3.383, 4.003, 18.413], [7.157, 10.801, 17.278], [10.107, 5.754, 18.91], [3.562, 9.222, 22.514], [7.52, 7.48, 22.14], [9.559, 1.062, 16.483], [10.186, 5.735, 21.045], [8.275, 7.168, 14.487], [2.313, 4.274, 16.54], [7.515, 3.984, 22.14], [3.527, 7.46, 20.566], [8.711, 7.376, 18.434], [3.211, 10.869, 18.371], [10.186, 9.23, 21.057], [3.521, 10.984, 20.569], [3.522, 3.971, 20.56], [3.56, 5.718, 22.52], [10.187, 2.232, 21.052], [1.12, 2.233, 22.582], [1.117, 5.732, 22.578], [7.518, 10.982, 22.148], [5.659, 9.228, 16.668], [2.17, 9.246, 18.683], [0.799, 3.982, 20.761], [2.271, 10.978, 22.157], [6.371, 9.228, 22.572], [0.8, 10.98, 20.774], [9.022, 3.95, 18.465], [5.957, 5.937, 17.312], [6.366, 5.731, 22.569], [2.202, 10.814, 16.418], [8.807, 5.739, 22.511], [0.97, 5.71, 17.135], [5.849, 2.146, 17.436], [4.122, 9.204, 15.194], [10.467, 8.316, 14.683], [2.27, 7.474, 22.151], [8.711, 8.925, 13.583], [10.279, 3.883, 16.902], [4.93, 2.232, 21.05], [9.495, 9.25, 18.775], [6.368, 2.237, 22.573], [10.037, 2.184, 18.994], [9.726, 6.921, 16.751], [4.938, 9.226, 21.047], [7.928, 0.919, 15.357], [6.046, 10.981, 20.763], [7.603, 2.521, 18.3], [2.27, 3.978, 22.149], [6.052, 7.476, 20.749], [4.653, 7.417, 16.892], [10.467, 1.277, 12.923], [1.97, 7.367, 16.664], [1.756, 7.345, 12.273], [1.369, 2.403, 15.93], [5.079, 3.991, 13.674], [9.53, 4.316, 13.466], [4.734, 9.261, 18.724], [10.594, 2.883, 14.083], [2.802, 2.793, 14.263], [7.151, 9.622, 15.019], [2.232, 9.457, 14.73], [6.55, 2.487, 15.411], [10.397, 5.514, 14.754]]}, "run_times": ["melt and quench of 2 cells with the learned potential PET-MAD, 64 runs (157 atoms): 2,881 to 5,072 s each on 4 vCPUs (AMD EPYC, Intel Xeon).", "r²SCAN relaxation, 128 runs (157 atoms): 194 to 1,286 s each on 16 vCPUs (AMD EPYC, Intel Xeon).", "HSE06 single point, 4 runs (157 atoms): 409 to 692 s each on 16 vCPUs (AMD EPYC)."]}